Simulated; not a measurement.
{"material": "amorphous Hf₀.₇Ca₀.₃O₁.₇ on GaN", "family": "amorphous insulators on GaN and silicon carbide", "design": {"channel": "GaN", "host": "Hf", "guest": "Ca", "share": 0.3, "nitrogen": 0}, "what": "one periodic stack of amorphous Hf₀.₇Ca₀.₃O₁.₇ and GaN(0001), with two interfaces", "formula": "Ca12Ga120Hf28H18N120O77", "method": "Quenched from the melt with the learned potential PET-MAD, and partly relaxed in r²SCAN with the channel's inner planes held. The barriers use this stack's line-up, HSE06 edges for the channel, and dielectric-dependent PBE0 edges for the vibrating glass. The channel is two mirrored halves, whose backs are capped with hydrogen and face each other across a gap.", "check_against_measurements": {"summary": "Barriers for holes were compared with 18 photoemission values from three groups, mostly of simple oxides on GaN. A change of insulator within one group's values was 0.63 eV off, against 1.03 eV for predicting no change, but among the metal oxides alone it was hardly better than predicting no change. Barriers for electrons failed the same check (1.6 eV off, no better than no change), and oxynitrides, the interface's own dipole and the other properties are unchecked.", "properties": {"barrier for holes": {"bar": "missed, with an error in a change of 0.63 eV, where 0.5 was allowed and predicting no change gives 1.03", "least_change_taken_as_resolved": "0.65 eV"}}, "failed": {"barrier for electrons": "an error in a change of 1.63 eV, against a bar of 0.50 and 1.60 for predicting no change"}}, "known_limit": "Against 12 measured cases on GaN and SiC, ten of this method's conduction edges were within about 0.8 eV, as often high as low. MgO's was about 3 eV too low, and that of an oxide of Al and Ti 1.5 eV too high. So a change in the barrier for electrons between insulators was no better than predicting none.", "caveats": ["By our own rule, a cell is partly crystallised if its cations' strongest Bragg peak is over half a perfect crystal's. Glassy ones have 0.15 to 0.4 of it, and some lie between.", "The hybrid's gaps of these glasses can miss those of real films by about 2 eV either way. Silica's is 9.9 eV against a measured 8.9 (Afanas'ev and Stesmans, 2000), and MgO's barriers on GaN are 2.3 eV for holes and 0.1 for electrons, against a measured 1.2 and 2.8 (Supardan and colleagues, 2019)."], "against_photoemission": "This very pair wasn't compared. In the check's HfO₂ on GaN, the barrier for holes is 0.31 eV above the median of 2 series of measurements (whose values span 1.3 eV). This design may miss by another amount.", "quench_ps": 13.8, "partly_crystallised": false, "strongest_bragg_peak_of_the_cations": 0.335, "barriers_ev": {"electrons": 1.904, "holes": 1.257}, "r2scan_gap_at_one_k_point_ev": 2.279, "largest_force_left_ev_angstrom": 0.118, "structure_from_learned_potential": {"lattice_angstrom": [[9.567, 5.524, 0.0], [-9.567, 5.524, 0.0], [0.0, 0.0, 46.921]], "sites_fractional": [["Ga", 0.9981, 0.5053, 0.5977], ["Ga", 0.165, 0.8404, 0.5978], ["Ga", 0.9974, 0.0052, 0.5975], ["Ga", 0.1642, 0.3363, 0.5988], ["Ga", 0.3337, 0.6722, 0.5983], ["Ga", 0.3293, 0.1679, 0.5985], ["Ga", 0.4948, 0.4977, 0.5982], ["Ga", 0.6608, 0.8301, 0.5988], ["Ga", 0.4962, 0.0075, 0.5971], ["Ga", 0.6663, 0.3345, 0.5972], ["Ga", 0.8348, 0.6775, 0.5956], ["Ga", 0.8304, 0.17, 0.595], ["N", 0.1658, 0.6722, 0.5846], ["N", 0.3289, 0.0037, 0.5835], ["N", 0.1645, 0.1706, 0.5842], ["N", 0.3304, 0.5032, 0.5849], ["N", 0.4988, 0.8392, 0.5846], ["N", 0.4982, 0.3329, 0.5848], ["N", 0.6615, 0.6649, 0.584], ["N", 0.8276, 0.9984, 0.5844], ["N", 0.6646, 0.1702, 0.5829], ["N", 0.8315, 0.5055, 0.5842], ["N", 0.0014, 0.8419, 0.5833], ["N", 0.0006, 0.3399, 0.5841], ["Ga", 0.1668, 0.6676, 0.5429], ["Ga", 0.3326, 0.0005, 0.5424], ["Ga", 0.1667, 0.1673, 0.5428], ["Ga", 0.333, 0.5006, 0.543], ["Ga", 0.5, 0.8342, 0.543], ["Ga", 0.4996, 0.333, 0.5429], ["Ga", 0.6656, 0.6663, 0.5425], ["Ga", 0.8322, 0.9989, 0.5426], ["Ga", 0.666, 0.167, 0.5419], ["Ga", 0.8334, 0.5005, 0.5425], ["Ga", 0.001, 0.8351, 0.5421], ["Ga", 0.0013, 0.335, 0.5425], ["N", 0.0, 0.5, 0.529], ["N", 0.1667, 0.8333, 0.529], ["N", 0.0, 0.0, 0.529], ["N", 0.1667, 0.3333, 0.529], ["N", 0.3333, 0.6667, 0.529], ["N", 0.3333, 0.1667, 0.529], ["N", 0.5, 0.5, 0.529], ["N", 0.6667, 0.8333, 0.529], ["N", 0.5, 0.0, 0.529], ["N", 0.6667, 0.3333, 0.529], ["N", 0.8333, 0.6667, 0.529], ["N", 0.8333, 0.1667, 0.529], ["Ga", 0.0, 0.5, 0.4873], ["Ga", 0.1667, 0.8333, 0.4873], ["Ga", 0.0, 0.0, 0.4873], ["Ga", 0.1667, 0.3333, 0.4873], ["Ga", 0.3333, 0.6667, 0.4873], ["Ga", 0.3333, 0.1667, 0.4873], ["Ga", 0.5, 0.5, 0.4873], ["Ga", 0.6667, 0.8333, 0.4873], ["Ga", 0.5, 0.0, 0.4873], ["Ga", 0.6667, 0.3333, 0.4873], ["Ga", 0.8333, 0.6667, 0.4873], ["Ga", 0.8333, 0.1667, 0.4873], ["N", 0.1667, 0.6667, 0.4736], ["N", 0.3333, 1.0, 0.4736], ["N", 0.1667, 0.1667, 0.4736], ["N", 0.3333, 0.5, 0.4736], ["N", 0.5, 0.8333, 0.4736], ["N", 0.5, 0.3333, 0.4736], ["N", 0.6667, 0.6667, 0.4736], ["N", 0.8333, 1.0, 0.4736], ["N", 0.6667, 0.1667, 0.4736], ["N", 0.8333, 0.5, 0.4736], ["N", 0.0, 0.8333, 0.4736], ["N", 1.0, 0.3333, 0.4736], ["Ga", 0.1667, 0.6667, 0.4319], ["Ga", 0.3333, 1.0, 0.4319], ["Ga", 0.1667, 0.1667, 0.4319], ["Ga", 0.3333, 0.5, 0.4319], ["Ga", 0.5, 0.8333, 0.4319], ["Ga", 0.5, 0.3333, 0.4319], ["Ga", 0.6667, 0.6667, 0.4319], ["Ga", 0.8333, 1.0, 0.4319], ["Ga", 0.6667, 0.1667, 0.4319], ["Ga", 0.8333, 0.5, 0.4319], ["Ga", 0.0, 0.8333, 0.4319], ["Ga", 1.0, 0.3333, 0.4319], ["N", 0.0, 0.5, 0.4183], ["N", 0.1667, 0.8333, 0.4183], ["N", 0.0, 0.0, 0.4183], ["N", 0.1667, 0.3333, 0.4183], ["N", 0.3333, 0.6667, 0.4183], ["N", 0.3333, 0.1667, 0.4183], ["N", 0.5, 0.5, 0.4183], ["N", 0.6667, 0.8333, 0.4183], ["N", 0.5, 0.0, 0.4183], ["N", 0.6667, 0.3333, 0.4183], ["N", 0.8333, 0.6667, 0.4183], ["N", 0.8333, 0.1667, 0.4183], ["Ga", 0.0, 0.5, 0.3766], ["Ga", 0.1667, 0.8333, 0.3766], ["Ga", 0.0, 0.0, 0.3766], ["Ga", 0.1667, 0.3333, 0.3766], ["Ga", 0.3333, 0.6667, 0.3766], ["Ga", 0.3333, 0.1667, 0.3766], ["Ga", 0.5, 0.5, 0.3766], ["Ga", 0.6667, 0.8333, 0.3766], ["Ga", 0.5, 0.0, 0.3766], ["Ga", 0.6667, 0.3333, 0.3766], ["Ga", 0.8333, 0.6667, 0.3766], ["Ga", 0.8333, 0.1667, 0.3766], ["N", 0.1667, 0.6667, 0.3629], ["N", 0.3333, 1.0, 0.3629], ["N", 0.1667, 0.1667, 0.3629], ["N", 0.3333, 0.5, 0.3629], ["N", 0.5, 0.8333, 0.3629], ["N", 0.5, 0.3333, 0.3629], ["N", 0.6667, 0.6667, 0.3629], ["N", 0.8333, 1.0, 0.3629], ["N", 0.6667, 0.1667, 0.3629], ["N", 0.8333, 0.5, 0.3629], ["N", 0.0, 0.8333, 0.3629], ["N", 1.0, 0.3333, 0.3629], ["H", 0.3333, 1.0, 0.3412], ["H", 0.1667, 0.1667, 0.3412], ["H", 0.3333, 0.5, 0.3412], ["H", 0.5, 0.8333, 0.3412], ["H", 0.6667, 0.6667, 0.3412], ["H", 0.6667, 0.1667, 0.3412], ["H", 0.8333, 0.5, 0.3412], ["H", 0.0, 0.8333, 0.3412], ["H", 1.0, 0.3333, 0.3412], ["Ga", 0.0068, 0.4994, 0.9966], ["Ga", 0.1872, 0.8252, 0.9994], ["Ga", 0.0064, 0.0016, 0.0075], ["Ga", 0.1647, 0.3312, 0.9987], ["Ga", 0.3285, 0.6788, 0.0013], ["Ga", 0.3365, 0.166, 0.9982], ["Ga", 0.5008, 0.5029, 0.9988], ["Ga", 0.6707, 0.8315, 0.9998], ["Ga", 0.502, 0.9981, 0.9994], ["Ga", 0.6692, 0.332, 0.9995], ["Ga", 0.8358, 0.6626, 0.0], ["Ga", 0.8339, 0.1672, 0.9998], ["N", 0.1576, 0.6566, 0.017], ["N", 0.3373, 0.0019, 0.0133], ["N", 0.1737, 0.1682, 0.0143], ["N", 0.3333, 0.5057, 0.0112], ["N", 0.5066, 0.835, 0.0138], ["N", 0.5006, 0.3349, 0.0127], ["N", 0.6694, 0.6656, 0.0136], ["N", 0.8373, 0.9996, 0.0142], ["N", 0.6676, 0.1666, 0.0141], ["N", 0.8376, 0.4971, 0.0126], ["N", 0.0107, 0.8325, 0.0108], ["N", 0.0002, 0.3315, 0.0134], ["Ga", 0.1647, 0.6646, 0.0567], ["Ga", 0.3342, 0.0007, 0.0549], ["Ga", 0.1701, 0.1694, 0.0561], ["Ga", 0.3332, 0.5011, 0.0542], ["Ga", 0.5009, 0.8339, 0.0553], ["Ga", 0.5005, 0.3338, 0.0546], ["Ga", 0.6664, 0.6662, 0.0551], ["Ga", 0.8321, 0.0005, 0.0561], ["Ga", 0.6665, 0.1669, 0.0552], ["Ga", 0.8348, 0.4988, 0.0544], ["Ga", 0.0017, 0.8311, 0.0553], ["Ga", 0.9999, 0.3342, 0.0546], ["N", 0.0, 0.5, 0.069], ["N", 0.1667, 0.8333, 0.069], ["N", 0.0, 0.0, 0.069], ["N", 0.1667, 0.3333, 0.069], ["N", 0.3333, 0.6667, 0.069], ["N", 0.3333, 0.1667, 0.069], ["N", 0.5, 0.5, 0.069], ["N", 0.6667, 0.8333, 0.069], ["N", 0.5, 0.0, 0.069], ["N", 0.6667, 0.3333, 0.069], ["N", 0.8333, 0.6667, 0.069], ["N", 0.8333, 0.1667, 0.069], ["Ga", 0.0, 0.5, 0.1107], ["Ga", 0.1667, 0.8333, 0.1107], ["Ga", 0.0, 0.0, 0.1107], ["Ga", 0.1667, 0.3333, 0.1107], ["Ga", 0.3333, 0.6667, 0.1107], ["Ga", 0.3333, 0.1667, 0.1107], ["Ga", 0.5, 0.5, 0.1107], ["Ga", 0.6667, 0.8333, 0.1107], ["Ga", 0.5, 0.0, 0.1107], ["Ga", 0.6667, 0.3333, 0.1107], ["Ga", 0.8333, 0.6667, 0.1107], ["Ga", 0.8333, 0.1667, 0.1107], ["N", 0.1667, 0.6667, 0.1243], ["N", 0.3333, 1.0, 0.1243], ["N", 0.1667, 0.1667, 0.1243], ["N", 0.3333, 0.5, 0.1243], ["N", 0.5, 0.8333, 0.1243], ["N", 0.5, 0.3333, 0.1243], ["N", 0.6667, 0.6667, 0.1243], ["N", 0.8333, 1.0, 0.1243], ["N", 0.6667, 0.1667, 0.1243], ["N", 0.8333, 0.5, 0.1243], ["N", 0.0, 0.8333, 0.1243], ["N", 1.0, 0.3333, 0.1243], ["Ga", 0.1667, 0.6667, 0.1661], ["Ga", 0.3333, 1.0, 0.1661], ["Ga", 0.1667, 0.1667, 0.1661], ["Ga", 0.3333, 0.5, 0.1661], ["Ga", 0.5, 0.8333, 0.1661], ["Ga", 0.5, 0.3333, 0.1661], ["Ga", 0.6667, 0.6667, 0.1661], ["Ga", 0.8333, 1.0, 0.1661], ["Ga", 0.6667, 0.1667, 0.1661], ["Ga", 0.8333, 0.5, 0.1661], ["Ga", 0.0, 0.8333, 0.1661], ["Ga", 1.0, 0.3333, 0.1661], ["N", 0.0, 0.5, 0.1797], ["N", 0.1667, 0.8333, 0.1797], ["N", 0.0, 0.0, 0.1797], ["N", 0.1667, 0.3333, 0.1797], ["N", 0.3333, 0.6667, 0.1797], ["N", 0.3333, 0.1667, 0.1797], ["N", 0.5, 0.5, 0.1797], ["N", 0.6667, 0.8333, 0.1797], ["N", 0.5, 0.0, 0.1797], ["N", 0.6667, 0.3333, 0.1797], ["N", 0.8333, 0.6667, 0.1797], ["N", 0.8333, 0.1667, 0.1797], ["Ga", 0.0, 0.5, 0.2214], ["Ga", 0.1667, 0.8333, 0.2214], ["Ga", 0.0, 0.0, 0.2214], ["Ga", 0.1667, 0.3333, 0.2214], ["Ga", 0.3333, 0.6667, 0.2214], ["Ga", 0.3333, 0.1667, 0.2214], ["Ga", 0.5, 0.5, 0.2214], ["Ga", 0.6667, 0.8333, 0.2214], ["Ga", 0.5, 0.0, 0.2214], ["Ga", 0.6667, 0.3333, 0.2214], ["Ga", 0.8333, 0.6667, 0.2214], ["Ga", 0.8333, 0.1667, 0.2214], ["N", 0.1667, 0.6667, 0.235], ["N", 0.3333, 1.0, 0.235], ["N", 0.1667, 0.1667, 0.235], ["N", 0.3333, 0.5, 0.235], ["N", 0.5, 0.8333, 0.235], ["N", 0.5, 0.3333, 0.235], ["N", 0.6667, 0.6667, 0.235], ["N", 0.8333, 1.0, 0.235], ["N", 0.6667, 0.1667, 0.235], ["N", 0.8333, 0.5, 0.235], ["N", 0.0, 0.8333, 0.235], ["N", 1.0, 0.3333, 0.235], ["H", 0.3333, 1.0, 0.2568], ["H", 0.1667, 0.1667, 0.2568], ["H", 0.3333, 0.5, 0.2568], ["H", 0.5, 0.8333, 0.2568], ["H", 0.6667, 0.6667, 0.2568], ["H", 0.6667, 0.1667, 0.2568], ["H", 0.8333, 0.5, 0.2568], ["H", 0.0, 0.8333, 0.2568], ["H", 1.0, 0.3333, 0.2568], ["O", 0.0571, 0.6841, 0.8555], ["Hf", 0.6797, 0.9935, 0.9368], ["Hf", 0.5026, 0.1611, 0.9359], ["O", 0.7007, 0.3493, 0.6368], ["Hf", 0.6634, 0.5044, 0.9385], ["O", 0.537, 0.3357, 0.9116], ["O", 0.3454, 0.159, 0.9585], ["Hf", 0.1949, 0.8131, 0.7218], ["O", 0.6248, 0.7862, 0.6368], ["O", 0.7633, 0.686, 0.7605], ["O", 0.6334, 0.1273, 0.9063], ["O", 0.5612, 0.1163, 0.6855], ["Ca", 0.354, 0.5935, 0.7276], ["O", 0.7671, 0.272, 0.8315], ["Hf", 0.9036, 0.7086, 0.8761], ["O", 0.3832, 0.4922, 0.6883], ["O", 0.1769, 0.1848, 0.7803], ["Hf", 0.1747, 0.3554, 0.8714], ["O", 0.9318, 0.8793, 0.8591], ["O", 0.1509, 0.3088, 0.6381], ["O", 0.295, 0.5259, 0.7849], ["O", 0.6924, 0.85, 0.961], ["Hf", 0.9606, 0.7361, 0.7776], ["Hf", 0.4952, 0.9465, 0.8816], ["O", 0.1709, 0.9666, 0.6905], ["O", 0.9404, 0.5557, 0.7957], ["Hf", 0.9796, 0.167, 0.6617], ["Ca", 0.1073, 0.0846, 0.7336], ["O", 0.4936, 0.0408, 0.6351], ["O", 0.8212, 0.3197, 0.742], ["O", 0.1711, 0.6085, 0.817], ["Ca", 0.316, 0.3305, 0.933], ["O", 0.9856, 0.6897, 0.6817], ["O", 0.5799, 0.8033, 0.7533], ["O", 0.3615, 0.7677, 0.8569], ["O", 0.8566, 0.7103, 0.6348], ["Hf", 0.9781, 0.4437, 0.7146], ["O", 0.1162, 0.4342, 0.7401], ["O", 0.6491, 0.0426, 0.7343], ["O", 0.3688, 0.9843, 0.7375], ["O", 0.1632, 0.8537, 0.638], ["Ca", 0.8706, 0.0389, 0.8655], ["O", 0.9975, 0.3319, 0.7901], ["O", 0.1485, 0.2871, 0.9616], ["O", 0.1485, 0.8471, 0.7978], ["O", 0.4038, 0.2311, 0.6909], ["O", 0.3175, 0.1658, 0.6379], ["Hf", 0.3115, 0.313, 0.6671], ["Ca", 0.8321, 0.6683, 0.7182], ["O", 0.8366, 0.1839, 0.6336], ["Hf", 0.6253, 0.0765, 0.8222], ["O", 0.0147, 0.3832, 0.8642], ["O", 0.1638, 0.6131, 0.698], ["Ca", 0.634, 0.2915, 0.8715], ["Hf", 0.7303, 0.9305, 0.7153], ["O", 0.8218, 0.6544, 0.9613], ["O", 0.281, 0.7307, 0.7519], ["O", 0.0098, 0.6148, 0.742], ["Hf", 0.3664, 0.0589, 0.6681], ["Hf", 0.5562, 0.631, 0.6662], ["O", 0.2962, 0.7858, 0.9722], ["Hf", 0.0026, 0.8737, 0.6653], ["Ca", 0.5289, 0.8958, 0.6618], ["O", 0.7492, 0.0098, 0.7971], ["Hf", 0.8131, 0.166, 0.7654], ["O", 0.9968, 0.539, 0.6371], ["Ca", 0.8654, 0.8447, 0.9345], ["Ca", 0.0015, 0.3184, 0.9364], ["O", 0.751, 0.6432, 0.9059], ["Hf", 0.8184, 0.5374, 0.6569], ["Hf", 0.1749, 0.6887, 0.6588], ["O", 0.8875, 0.0572, 0.7439], ["O", 0.7897, 0.4071, 0.6907], ["Hf", 0.229, 0.8135, 0.8327], ["O", 0.4663, 0.4704, 0.6371], ["O", 0.4285, 0.8603, 0.8044], ["O", 0.9036, 0.8549, 0.7994], ["O", 0.66, 0.3373, 0.9594], ["O", 0.5588, 0.7671, 0.6963], ["O", 0.3215, 0.8593, 0.6829], ["Hf", 0.1874, 0.0095, 0.8902], ["O", 0.1817, 0.1883, 0.8924], ["O", 0.6008, 0.1207, 0.7798], ["Hf", 0.7136, 0.81, 0.7858], ["O", 0.3056, 0.4585, 0.8393], ["O", 0.0836, 0.2003, 0.8376], ["O", 0.689, 0.5793, 0.6805], ["O", 0.5381, 0.0358, 0.961], ["O", 0.8349, 0.0146, 0.912], ["O", 0.0554, 0.8576, 0.742], ["Hf", 0.4758, 0.9165, 0.762], ["Hf", 0.7413, 0.2294, 0.6664], ["O", 0.8738, 0.8772, 0.6957], ["O", 0.0407, 0.8355, 0.9078], ["O", 0.1285, 0.1966, 0.6891], ["O", 0.3272, 0.6856, 0.6377], ["O", 0.6513, 0.9721, 0.8555], ["O", 0.9494, 0.3121, 0.6821], ["O", 0.5065, 0.5029, 0.9586], ["O", 0.055, 0.5134, 0.9589], ["O", 0.4893, 0.0803, 0.8491], ["O", 0.9867, 0.009, 0.6376], ["Ca", 0.096, 0.0152, 0.8182], ["O", 0.2161, 0.9719, 0.8515], ["Hf", 0.3851, 0.6536, 0.8221], ["Hf", 0.1111, 0.5486, 0.7742], ["Hf", 0.1678, 0.324, 0.8027], ["O", 0.8026, 0.5067, 0.8584], ["O", 0.359, 0.0178, 0.9051], ["O", 0.4952, 0.8408, 0.9155], ["Hf", 0.9397, 0.4738, 0.8366], ["Ca", 0.5713, 0.205, 0.7284], ["O", 0.2256, 0.4563, 0.9081], ["Ca", 0.2606, 0.6647, 0.9322], ["O", 0.7676, 0.0493, 0.6803], ["O", 0.8225, 0.1563, 0.9611], ["O", 0.5761, 0.6963, 0.8139]]}, "structure_after_r2scan": {"lattice_angstrom": [[9.567, 5.524, 0.0], [-9.567, 5.524, 0.0], [0.0, 0.0, 46.921]], "sites_fractional": [["Ga", 0.9985, 0.5028, 0.598], ["Ga", 0.1655, 0.8377, 0.5981], ["Ga", 0.9975, 0.0021, 0.5976], ["Ga", 0.1641, 0.3332, 0.5989], ["Ga", 0.334, 0.6694, 0.5985], ["Ga", 0.3295, 0.1652, 0.5987], ["Ga", 0.4949, 0.495, 0.5982], ["Ga", 0.661, 0.8274, 0.5992], ["Ga", 0.4972, 0.0054, 0.5976], ["Ga", 0.6666, 0.3323, 0.5975], ["Ga", 0.8346, 0.6745, 0.5961], ["Ga", 0.8304, 0.1673, 0.5953], ["N", 0.1662, 0.6699, 0.5848], ["N", 0.3297, 0.0013, 0.5839], ["N", 0.1647, 0.1679, 0.5844], ["N", 0.3304, 0.5005, 0.5851], ["N", 0.4992, 0.8369, 0.5849], ["N", 0.4984, 0.3303, 0.5849], ["N", 0.6619, 0.6627, 0.5842], ["N", 0.828, 0.9961, 0.5846], ["N", 0.665, 0.1683, 0.5831], ["N", 0.832, 0.5032, 0.5844], ["N", 0.0015, 0.839, 0.5836], ["N", 0.0005, 0.3373, 0.5844], ["Ga", 0.1669, 0.6674, 0.5431], ["Ga", 0.3328, 0.0003, 0.5427], ["Ga", 0.1667, 0.1669, 0.5429], ["Ga", 0.3327, 0.5001, 0.5431], ["Ga", 0.5001, 0.834, 0.5432], ["Ga", 0.4997, 0.3327, 0.543], ["Ga", 0.6656, 0.6661, 0.5427], ["Ga", 0.8323, 0.9985, 0.5428], ["Ga", 0.6659, 0.1668, 0.5421], ["Ga", 0.8332, 0.5003, 0.5427], ["Ga", 0.001, 0.8346, 0.5423], ["Ga", 0.0011, 0.3347, 0.5427], ["N", 0.0, 0.5, 0.529], ["N", 0.1667, 0.8333, 0.529], ["N", 0.0, 0.0, 0.529], ["N", 0.1667, 0.3333, 0.529], ["N", 0.3333, 0.6667, 0.529], ["N", 0.3333, 0.1667, 0.529], ["N", 0.5, 0.5, 0.529], ["N", 0.6667, 0.8333, 0.529], ["N", 0.5, 0.0, 0.529], ["N", 0.6667, 0.3333, 0.529], ["N", 0.8333, 0.6667, 0.529], ["N", 0.8333, 0.1667, 0.529], ["Ga", 0.0, 0.5, 0.4873], ["Ga", 0.1667, 0.8333, 0.4873], ["Ga", 0.0, 0.0, 0.4873], ["Ga", 0.1667, 0.3333, 0.4873], ["Ga", 0.3333, 0.6667, 0.4873], ["Ga", 0.3333, 0.1667, 0.4873], ["Ga", 0.5, 0.5, 0.4873], ["Ga", 0.6667, 0.8333, 0.4873], ["Ga", 0.5, 0.0, 0.4873], ["Ga", 0.6667, 0.3333, 0.4873], ["Ga", 0.8333, 0.6667, 0.4873], ["Ga", 0.8333, 0.1667, 0.4873], ["N", 0.1667, 0.6667, 0.4736], ["N", 0.3333, 1.0, 0.4736], ["N", 0.1667, 0.1667, 0.4736], ["N", 0.3333, 0.5, 0.4736], ["N", 0.5, 0.8333, 0.4736], ["N", 0.5, 0.3333, 0.4736], ["N", 0.6667, 0.6667, 0.4736], ["N", 0.8333, 1.0, 0.4736], ["N", 0.6667, 0.1667, 0.4736], ["N", 0.8333, 0.5, 0.4736], ["N", 0.0, 0.8333, 0.4736], ["N", 1.0, 0.3333, 0.4736], ["Ga", 0.1667, 0.6667, 0.4319], ["Ga", 0.3333, 1.0, 0.4319], ["Ga", 0.1667, 0.1667, 0.4319], ["Ga", 0.3333, 0.5, 0.4319], ["Ga", 0.5, 0.8333, 0.4319], ["Ga", 0.5, 0.3333, 0.4319], ["Ga", 0.6667, 0.6667, 0.4319], ["Ga", 0.8333, 1.0, 0.4319], ["Ga", 0.6667, 0.1667, 0.4319], ["Ga", 0.8333, 0.5, 0.4319], ["Ga", 0.0, 0.8333, 0.4319], ["Ga", 1.0, 0.3333, 0.4319], ["N", 0.0, 0.5, 0.4183], ["N", 0.1667, 0.8333, 0.4183], ["N", 0.0, 0.0, 0.4183], ["N", 0.1667, 0.3333, 0.4183], ["N", 0.3333, 0.6667, 0.4183], ["N", 0.3333, 0.1667, 0.4183], ["N", 0.5, 0.5, 0.4183], ["N", 0.6667, 0.8333, 0.4183], ["N", 0.5, 0.0, 0.4183], ["N", 0.6667, 0.3333, 0.4183], ["N", 0.8333, 0.6667, 0.4183], ["N", 0.8333, 0.1667, 0.4183], ["Ga", 0.0, 0.5, 0.3766], ["Ga", 0.1667, 0.8333, 0.3766], ["Ga", 0.0, 0.0, 0.3766], ["Ga", 0.1667, 0.3333, 0.3766], ["Ga", 0.3333, 0.6667, 0.3766], ["Ga", 0.3333, 0.1667, 0.3766], ["Ga", 0.5, 0.5, 0.3766], ["Ga", 0.6667, 0.8333, 0.3766], ["Ga", 0.5, 0.0, 0.3766], ["Ga", 0.6667, 0.3333, 0.3766], ["Ga", 0.8333, 0.6667, 0.3766], ["Ga", 0.8333, 0.1667, 0.3766], ["N", 0.1667, 0.6667, 0.3629], ["N", 0.3333, 1.0, 0.3629], ["N", 0.1667, 0.1667, 0.3629], ["N", 0.3333, 0.5, 0.3629], ["N", 0.5, 0.8333, 0.3629], ["N", 0.5, 0.3333, 0.3629], ["N", 0.6667, 0.6667, 0.3629], ["N", 0.8333, 1.0, 0.3629], ["N", 0.6667, 0.1667, 0.3629], ["N", 0.8333, 0.5, 0.3629], ["N", 0.0, 0.8333, 0.3629], ["N", 1.0, 0.3333, 0.3629], ["H", 0.3333, 1.0, 0.3412], ["H", 0.1667, 0.1667, 0.3412], ["H", 0.3333, 0.5, 0.3412], ["H", 0.5, 0.8333, 0.3412], ["H", 0.6667, 0.6667, 0.3412], ["H", 0.6667, 0.1667, 0.3412], ["H", 0.8333, 0.5, 0.3412], ["H", 0.0, 0.8333, 0.3412], ["H", 1.0, 0.3333, 0.3412], ["Ga", 0.0065, 0.4982, 0.9968], ["Ga", 0.1859, 0.8239, 0.9994], ["Ga", 0.0063, 0.0021, 0.0073], ["Ga", 0.1636, 0.3294, 0.9988], ["Ga", 0.3275, 0.6776, 0.001], ["Ga", 0.3362, 0.1646, 0.9987], ["Ga", 0.5, 0.5015, 0.9989], ["Ga", 0.6701, 0.8311, 0.9998], ["Ga", 0.5017, 0.9978, 0.9992], ["Ga", 0.6682, 0.331, 0.9993], ["Ga", 0.8345, 0.6613, 0.9999], ["Ga", 0.8331, 0.1665, 0.9998], ["N", 0.1574, 0.656, 0.0171], ["N", 0.3367, 0.9999, 0.0134], ["N", 0.174, 0.1676, 0.0145], ["N", 0.3326, 0.5048, 0.0111], ["N", 0.5057, 0.8344, 0.0137], ["N", 0.5005, 0.3342, 0.0128], ["N", 0.6685, 0.665, 0.0136], ["N", 0.8369, 0.9993, 0.0142], ["N", 0.667, 0.1663, 0.014], ["N", 0.837, 0.4962, 0.0125], ["N", 0.0097, 0.8321, 0.0106], ["N", 0.9995, 0.3303, 0.0135], ["Ga", 0.1646, 0.6644, 0.0567], ["Ga", 0.3342, 0.0004, 0.0549], ["Ga", 0.17, 0.1692, 0.056], ["Ga", 0.3332, 0.5011, 0.0541], ["Ga", 0.5007, 0.8339, 0.0551], ["Ga", 0.5006, 0.3336, 0.0545], ["Ga", 0.6662, 0.6661, 0.055], ["Ga", 0.8319, 0.0005, 0.0559], ["Ga", 0.6666, 0.167, 0.055], ["Ga", 0.8346, 0.4983, 0.0543], ["Ga", 0.0016, 0.8309, 0.0551], ["Ga", 0.9999, 0.334, 0.0546], ["N", 0.0, 0.5, 0.069], ["N", 0.1667, 0.8333, 0.069], ["N", 0.0, 0.0, 0.069], ["N", 0.1667, 0.3333, 0.069], ["N", 0.3333, 0.6667, 0.069], ["N", 0.3333, 0.1667, 0.069], ["N", 0.5, 0.5, 0.069], ["N", 0.6667, 0.8333, 0.069], ["N", 0.5, 0.0, 0.069], ["N", 0.6667, 0.3333, 0.069], ["N", 0.8333, 0.6667, 0.069], ["N", 0.8333, 0.1667, 0.069], ["Ga", 0.0, 0.5, 0.1107], ["Ga", 0.1667, 0.8333, 0.1107], ["Ga", 0.0, 0.0, 0.1107], ["Ga", 0.1667, 0.3333, 0.1107], ["Ga", 0.3333, 0.6667, 0.1107], ["Ga", 0.3333, 0.1667, 0.1107], ["Ga", 0.5, 0.5, 0.1107], ["Ga", 0.6667, 0.8333, 0.1107], ["Ga", 0.5, 0.0, 0.1107], ["Ga", 0.6667, 0.3333, 0.1107], ["Ga", 0.8333, 0.6667, 0.1107], ["Ga", 0.8333, 0.1667, 0.1107], ["N", 0.1667, 0.6667, 0.1243], ["N", 0.3333, 1.0, 0.1243], ["N", 0.1667, 0.1667, 0.1243], ["N", 0.3333, 0.5, 0.1243], ["N", 0.5, 0.8333, 0.1243], ["N", 0.5, 0.3333, 0.1243], ["N", 0.6667, 0.6667, 0.1243], ["N", 0.8333, 1.0, 0.1243], ["N", 0.6667, 0.1667, 0.1243], ["N", 0.8333, 0.5, 0.1243], ["N", 0.0, 0.8333, 0.1243], ["N", 1.0, 0.3333, 0.1243], ["Ga", 0.1667, 0.6667, 0.1661], ["Ga", 0.3333, 1.0, 0.1661], ["Ga", 0.1667, 0.1667, 0.1661], ["Ga", 0.3333, 0.5, 0.1661], ["Ga", 0.5, 0.8333, 0.1661], ["Ga", 0.5, 0.3333, 0.1661], ["Ga", 0.6667, 0.6667, 0.1661], ["Ga", 0.8333, 1.0, 0.1661], ["Ga", 0.6667, 0.1667, 0.1661], ["Ga", 0.8333, 0.5, 0.1661], ["Ga", 0.0, 0.8333, 0.1661], ["Ga", 1.0, 0.3333, 0.1661], ["N", 0.0, 0.5, 0.1797], ["N", 0.1667, 0.8333, 0.1797], ["N", 0.0, 0.0, 0.1797], ["N", 0.1667, 0.3333, 0.1797], ["N", 0.3333, 0.6667, 0.1797], ["N", 0.3333, 0.1667, 0.1797], ["N", 0.5, 0.5, 0.1797], ["N", 0.6667, 0.8333, 0.1797], ["N", 0.5, 0.0, 0.1797], ["N", 0.6667, 0.3333, 0.1797], ["N", 0.8333, 0.6667, 0.1797], ["N", 0.8333, 0.1667, 0.1797], ["Ga", 0.0, 0.5, 0.2214], ["Ga", 0.1667, 0.8333, 0.2214], ["Ga", 0.0, 0.0, 0.2214], ["Ga", 0.1667, 0.3333, 0.2214], ["Ga", 0.3333, 0.6667, 0.2214], ["Ga", 0.3333, 0.1667, 0.2214], ["Ga", 0.5, 0.5, 0.2214], ["Ga", 0.6667, 0.8333, 0.2214], ["Ga", 0.5, 0.0, 0.2214], ["Ga", 0.6667, 0.3333, 0.2214], ["Ga", 0.8333, 0.6667, 0.2214], ["Ga", 0.8333, 0.1667, 0.2214], ["N", 0.1667, 0.6667, 0.235], ["N", 0.3333, 1.0, 0.235], ["N", 0.1667, 0.1667, 0.235], ["N", 0.3333, 0.5, 0.235], ["N", 0.5, 0.8333, 0.235], ["N", 0.5, 0.3333, 0.235], ["N", 0.6667, 0.6667, 0.235], ["N", 0.8333, 1.0, 0.235], ["N", 0.6667, 0.1667, 0.235], ["N", 0.8333, 0.5, 0.235], ["N", 0.0, 0.8333, 0.235], ["N", 1.0, 0.3333, 0.235], ["H", 0.3333, 1.0, 0.2568], ["H", 0.1667, 0.1667, 0.2568], ["H", 0.3333, 0.5, 0.2568], ["H", 0.5, 0.8333, 0.2568], ["H", 0.6667, 0.6667, 0.2568], ["H", 0.6667, 0.1667, 0.2568], ["H", 0.8333, 0.5, 0.2568], ["H", 0.0, 0.8333, 0.2568], ["H", 1.0, 0.3333, 0.2568], ["O", 0.0585, 0.6792, 0.8558], ["Hf", 0.6786, 0.9938, 0.9366], ["Hf", 0.4947, 0.1552, 0.9352], ["O", 0.7005, 0.3446, 0.6371], ["Hf", 0.6588, 0.4997, 0.9383], ["O", 0.531, 0.3319, 0.9115], ["O", 0.3427, 0.1556, 0.9592], ["Hf", 0.1958, 0.8059, 0.7222], ["O", 0.6256, 0.7815, 0.6372], ["O", 0.7642, 0.6801, 0.7607], ["O", 0.6297, 0.1244, 0.9064], ["O", 0.5612, 0.111, 0.6865], ["Ca", 0.3543, 0.5859, 0.7276], ["O", 0.7682, 0.2658, 0.8322], ["Hf", 0.9068, 0.7037, 0.8769], ["O", 0.3844, 0.4855, 0.6884], ["O", 0.1789, 0.1783, 0.7803], ["Hf", 0.1751, 0.3488, 0.8717], ["O", 0.9578, 0.8929, 0.8636], ["O", 0.1492, 0.3037, 0.6382], ["O", 0.2954, 0.5195, 0.7856], ["O", 0.6924, 0.8513, 0.9612], ["Hf", 0.9582, 0.7245, 0.778], ["Hf", 0.4915, 0.9425, 0.8815], ["O", 0.1724, 0.9614, 0.6912], ["O", 0.9391, 0.546, 0.7963], ["Hf", 0.9789, 0.1605, 0.6615], ["Ca", 0.1072, 0.0735, 0.7324], ["O", 0.4972, 0.0364, 0.6359], ["O", 0.8241, 0.3095, 0.7425], ["O", 0.1701, 0.5995, 0.8176], ["Ca", 0.311, 0.3236, 0.933], ["O", 0.9882, 0.6849, 0.682], ["O", 0.5783, 0.7931, 0.7544], ["O", 0.3611, 0.7618, 0.8573], ["O", 0.856, 0.7034, 0.6353], ["Hf", 0.9788, 0.4348, 0.7149], ["O", 0.1175, 0.4263, 0.7405], ["O", 0.65, 0.0323, 0.7349], ["O", 0.3696, 0.9768, 0.7382], ["O", 0.1643, 0.8484, 0.6383], ["Ca", 0.8734, 0.0409, 0.8656], ["O", 0.9984, 0.3219, 0.7904], ["O", 0.1435, 0.2802, 0.9621], ["O", 0.1467, 0.8367, 0.7974], ["O", 0.4021, 0.2258, 0.6911], ["O", 0.3171, 0.159, 0.6381], ["Hf", 0.3104, 0.3068, 0.667], ["Ca", 0.8345, 0.662, 0.7184], ["O", 0.8345, 0.1762, 0.6339], ["Hf", 0.6274, 0.0711, 0.8226], ["O", 0.0144, 0.3753, 0.865], ["O", 0.1637, 0.6055, 0.6983], ["Ca", 0.6269, 0.2877, 0.8709], ["Hf", 0.7318, 0.9227, 0.7154], ["O", 0.8161, 0.6501, 0.9614], ["O", 0.2802, 0.7222, 0.7523], ["O", 0.0083, 0.6044, 0.7426], ["Hf", 0.3678, 0.0547, 0.6687], ["Hf", 0.5576, 0.624, 0.6662], ["O", 0.2931, 0.7816, 0.9719], ["Hf", 0.0055, 0.8688, 0.6654], ["Ca", 0.5274, 0.8877, 0.6626], ["O", 0.7531, 0.002, 0.7984], ["Hf", 0.8159, 0.1554, 0.7659], ["O", 0.9979, 0.5332, 0.6374], ["Ca", 0.8621, 0.8393, 0.9339], ["Ca", 0.0, 0.3144, 0.936], ["O", 0.7514, 0.6402, 0.9058], ["Hf", 0.8199, 0.5312, 0.6574], ["Hf", 0.1752, 0.6825, 0.6592], ["O", 0.8874, 0.0432, 0.745], ["O", 0.791, 0.4015, 0.6912], ["Hf", 0.2301, 0.8066, 0.8322], ["O", 0.4674, 0.4645, 0.6371], ["O", 0.4273, 0.852, 0.8048], ["O", 0.8981, 0.8351, 0.8024], ["O", 0.6558, 0.3345, 0.9593], ["O", 0.5605, 0.7588, 0.6969], ["O", 0.321, 0.8529, 0.6833], ["Hf", 0.1734, 0.9971, 0.8882], ["O", 0.1776, 0.1804, 0.8928], ["O", 0.6043, 0.1119, 0.7802], ["Hf", 0.7141, 0.8017, 0.7865], ["O", 0.3084, 0.4535, 0.8402], ["O", 0.0862, 0.1939, 0.8375], ["O", 0.6909, 0.5744, 0.6809], ["O", 0.5343, 0.0339, 0.9609], ["O", 0.8353, 0.014, 0.9123], ["O", 0.0546, 0.848, 0.7424], ["Hf", 0.4754, 0.9068, 0.7623], ["Hf", 0.7395, 0.2219, 0.6667], ["O", 0.8778, 0.8726, 0.6961], ["O", 0.0431, 0.8197, 0.9088], ["O", 0.1268, 0.1875, 0.6887], ["O", 0.3274, 0.6802, 0.638], ["O", 0.6514, 0.9683, 0.8566], ["O", 0.9473, 0.3025, 0.6827], ["O", 0.5031, 0.4982, 0.9587], ["O", 0.0543, 0.5086, 0.9592], ["O", 0.4905, 0.0761, 0.8488], ["O", 0.9869, 0.0023, 0.6377], ["Ca", 0.0976, 0.0077, 0.8171], ["O", 0.2222, 0.9685, 0.8502], ["Hf", 0.3861, 0.6464, 0.8224], ["Hf", 0.1111, 0.5404, 0.7745], ["Hf", 0.1702, 0.317, 0.8027], ["O", 0.8053, 0.5, 0.8598], ["O", 0.3518, 0.0142, 0.9043], ["O", 0.4932, 0.8395, 0.9158], ["Hf", 0.9405, 0.4669, 0.8373], ["Ca", 0.576, 0.1983, 0.7299], ["O", 0.2232, 0.4497, 0.9084], ["Ca", 0.2567, 0.6628, 0.9313], ["O", 0.7665, 0.0422, 0.6809], ["O", 0.8195, 0.157, 0.9612], ["O", 0.5777, 0.6881, 0.8148]]}, "definitions": "The barrier for holes is the channel's valence edge less the insulator's, and that for electrons is the insulator's conduction edge less the channel's. By our own rule, the glass's valence edge passes over one filled level for every 20 anions, which in oxides usually puts it 0.2 to 0.7 eV under the highest, and with nitrogen can put it further. Its conduction edge passes over up to as many empty levels that are spread over fewer than ten atoms.", "run_times": ["r²SCAN and HSE06 on the channel's crystal (4 atoms): 11 s on 16 vCPUs (Intel Xeon).", "melt, quench and vibrations of the glass with PET-MAD, 6 runs (100 atoms): 1,491 to 6,026 s each on 4 vCPUs (AMD EPYC).", "r²SCAN relaxation of the glass in the DFT code, 6 runs (100 atoms): 121 to 696 s each on 16 vCPUs (AMD EPYC).", "levels of the glass in the DFT code, once with HSE06 and twice with dielectric-dependent PBE0, 6 runs (100 atoms): 595 to 1,280 s each on 16 vCPUs (AMD EPYC, Intel Xeon).", "melt and quench of the insulator on the channel with PET-MAD, 10 runs (285 atoms): 694 to 2,800 s each on 16 vCPUs (AMD EPYC, Intel Xeon).", "r²SCAN relaxation of the stack in the DFT code, 10 runs (375 atoms): 449 to 1,456 s each on 16 vCPUs (AMD EPYC, Intel Xeon)."]}